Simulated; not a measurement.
{"formula": "NaPr(SeO4)2", "space_group": "P-1", "property": "quasiparticle band gap", "method": {"name": "G₀W₀ from r²SCAN, without phonons or spin–orbit coupling", "program": "our DFT code", "known_error": "In our tests on five crystals with 4f electrons in the core, to which it gave 4 to 7 eV, G₀W₀ from r²SCAN lay 0.4 to 2.2 eV above the measured gap, mostly an edge of absorption, which real 4f levels can lower."}, "notes": ["The 4f electrons of Pr are held in the core, so this is the gap between the other bands, and any 4f level inside it is missed. There is no harder PAW file with that core, so every run has the usual one for Pr.", "Excitons absorb light below this gap: by some tens of meV in a covalent semiconductor, by up to several tenths of an eV in an oxide, and by 1 to 4 eV where molecular ions or separate groups, such as NO₂⁻ or VO₄³⁻, hold them.", "Our DFT code gives the quasiparticle levels, and our own scripts extrapolate them in plane waves and k-points and interpolate them onto a denser mesh of k-points.", "Coordinates of k are in the reciprocal axes of the conventional cell.", "The remaining notes are on the crystal's structure and ground state.", "Pr is calculated as trivalent, with its 4f electrons held in the core, so their moment and levels are left out. Its PAW file is pslibrary's, regenerated with an added f projector that was set by agreement with VASP.", "Pr's filled 4f level can really lie above the anions' bands, and narrow the gap greatly. Pr₂O₃'s measured optical gap is 3.9 eV (quoted by Boust et al., arXiv:2110.00400), while in our test HSE06 gave 5.3 with Pr's 4f shell frozen."], "structure": {"cell": {"a": 6.611, "b": 7.158, "c": 7.382, "alpha": 80.85, "beta": 82.91, "gamma": 89.58}, "sites": [["Na", "2i", 0.0723, 0.1915, 0.2171], ["Pr", "2i", 0.3566, 0.694, 0.3009], ["Se", "2i", 0.1339, 0.3146, 0.7162], ["Se", "2i", 0.4274, 0.7856, 0.7883], ["O", "2i", 0.0058, 0.8534, 0.3381], ["O", "2i", 0.0327, 0.5161, 0.2613], ["O", "2i", 0.2575, 0.2443, 0.8932], ["O", "2i", 0.2725, 0.7972, 0.9784], ["O", "2i", 0.2859, 0.7865, 0.6201], ["O", "2i", 0.3213, 0.3871, 0.5481], ["O", "2i", 0.4096, 0.0356, 0.2593], ["O", "2i", 0.4358, 0.4052, 0.1812]], "relaxed_in": "r²SCAN", "starting_structure": "a calculated one from the Materials Project"}, "values": {"band_gap_eV": 7.09, "gap_type": "indirect", "valence_top_at": "zone-boundary point k = (0.5, −0.5, 0)", "conduction_bottom_at": "Γ", "least_direct_gap_eV": 7.19, "least_direct_gap_at": "Γ", "numerical_error_eV": 0.07, "quasiparticle_weight_at_valence_top": 0.78, "quasiparticle_weight_at_conduction_bottom": 0.84, "gap_between_the_same_states_in_r²SCAN_eV": 4.48, "gap_between_the_same_states_with_bare_exchange_eV": 15.0}, "ground_state": {"method": "r²SCAN", "program": "our DFT code", "energy_above_hull_meV_per_atom": 0, "band_gap_eV": 4.48, "magnetic_order_without_4f_moments": "none"}, "notes_on_the_results": {"notes": ["On 16 k-points, with the screening and the empty bands cut off at 100 eV, G₀W₀'s gap is an unconverged 6.91 eV. Extrapolating the mesh, from 8 and 16 points, changes that by −0.02 eV. Extrapolating the basis, by runs with harder PAW files and cutoffs of up to 260 eV on a coarser mesh, and by a remainder that is fitted to higher cutoffs in small cells, changes it by +0.20 eV. The numerical error is about ±0.07 eV, mostly from the basis."]}, "run_times": {"this_property": ["Our DFT code, G₀W₀@r²SCAN quasiparticle energies with their ground state, 3 runs (24 atoms): from 30 s (8 k-points, 877 bands, 100 eV screening cutoff) to 97 s (2 k-points, 3,357 bands, 260 eV screening cutoff) on 16 vCPUs (Intel Xeon), summing to 3.2 min.", "Our DFT code, G₀W₀@r²SCAN quasiparticle energies with their ground state, 3 runs (24 atoms, 2 k-points): from 34 s (877 bands, 100 eV screening cutoff) to 2.6 min (1,747 bands, 165 eV screening cutoff) on 4 vCPUs (Intel Xeon), summing to 4.5 min.", "Our DFT code, r²SCAN single point with band energies (24 atoms, 36 k-points, bands at 6 k-points): 11 s on 16 vCPUs (Intel Xeon).", "Together these used 72 vCPU-minutes."]}}